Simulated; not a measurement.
{"property": "XPS core-level shifts at a defect", "host": "bulk 2H-WSe₂", "formula": "WSe2", "space_group": "P6_3/mmc", "defect": "O on a site of Se next to P on a site of Se", "symbol": "O_Se–P_Se(-1)", "charge": -1, "series": ["Core-level shifts of O in bulk 2H-WSe₂", "Core-level shifts of P in bulk 2H-WSe₂", "Core-level shifts of the host's atoms around a guest on a site of Se next to P on a site of Se in bulk 2H-WSe₂"], "method": "Every value is calculated by DFT, and not measured, in the plane-wave PAW program VASP 6.6.1. The cell has 120 sites, on the measured lattice (Schutte et al., Journal of Solid State Chemistry, 1987, doi:10.1016/0022-4596(87)90057-0), with one mean-value k-point, a cutoff of 410 eV and the PAW files O, P_GW, Se_GW and W_sv. The start is the lowest state of this charge in an earlier search of many sites, shapes and spins, in r²SCAN and HSE06. Its relaxation is in the meta-GGA r²SCAN, as a closed shell. That state's bonds, charges and core levels are used to choose at most three atoms, within 5.5 Å of the defect. On that structure, r²SCAN, the screened hybrid HSE06 and the GGA PBEsol give each one's binding energy as the difference of two total energies (ΔSCF), without and with a whole core hole. Its electron leaves the cell, the valence electrons relax, and the atoms and the other core electrons are held. The hole has no spin, and there is no spin–orbit coupling. Such an energy holds a constant of the PAW file, so only its shift is given, from a reference in the same supercell. Our own code aligns each cell with the perfect one by its far atoms' core levels, and takes out the potential of a charged defect's images, as Kumagai and Oba's point charges (Phys. Rev. B 89, 195205) in the crystal's calculated static permittivity. Bader charges are from critic2, with the smooth valence density summed in the whole density's basins, so they can differ from all-electron ones. The warm-ups start from neutral atoms' density, which in a charged cell draws a harmless warning from VASP's mixer (BRMIX).", "definitions": "A positive shift is to a higher binding energy. It's that between two peaks of one sample, with one Fermi level, in the limit of few defects. A defect that moves the Fermi level also moves all the peaks together, which isn't counted. A charged defect's own potential is counted, with no screening by free carriers or by a nearby defect of the other sign. The initial-state part is from the Kohn–Sham core level in the ground state, and the screening part is the rest, which is negative where the electrons screen the hole better than at the reference. The final state is the one that an SCF with a closed shell reached, and there are no satellites, widths or intensities. Few atoms lie beside a dilute defect, so a shift doesn't show that its peak could be seen. A small v is a vacancy.", "lab_check": "This method missed its lab check, whose mark was a mean miss of 25%. On 36 shifts of a host's atom with one or two known bonds changed, r²SCAN's mean miss was 0.63 eV, or 56% of the measured shifts' mean size (59% in HSE06 and 52% in PBEsol). Of the 34 that were measured at 0.3 eV or more, it gave 33 the right sign and 1 almost no shift, but it gave the smaller shift of Si–H in silicon the wrong sign. All are lines of O, C, Si, Ge or As, so no metal's line was checked, and none was measured at a lone defect in a bulk crystal. They are of the same bond at a surface, at an interface or in a film, where its strain, screening and charge differ. Our shift was too large in 13 of the 14 where our defect was charged (mostly O–H), and too small in 15 of the 22 where it was neutral. On 6 shifts between two forms of a guest, mostly in heavily doped or implanted samples, r²SCAN's mean miss was 2.55 eV (89%), with every sign right. Most of that miss is from two shifts in SiO₂ between forms of opposite charge, which it made about 2.5 times too large.", "known_error": "In our tests in r²SCAN, a cell about twice as large moved 35 shifts at 16 charged defects by a mean 0.02 eV (1.5% of their mean size) and at most 0.08, and 12 shifts at 6 neutral ones by a mean 0.04 eV (6%) and at most 0.15, at a deep defect in silicon. A cutoff of 600 eV with harder PAW files for the light elements moved 20 shifts by a mean 0.01 eV (0.7%). Like atoms' core levels in the perfect cells differ by up to 0.04 eV, and mostly by under 0.01, so a shift of under 0.1 eV means little. Searching 61 defects again, with three times the random moves, found a lower state at 7 of their 183 stable charges (4%).", "notes": ["In our tests on a few gas molecules, the frozen core of this PAW file for P made P 2p shifts about 8% larger than all-electron ΔSCF's in PySCF."], "lines": [{"line": "O 1s", "atom": "O1", "which": "the defect's own O", "neighbours_in_r²SCAN": "3 W at 2.07 to 2.08 Å", "Bader_charge_in_r²SCAN_e": -1.1, "against": "the line of O_Se(0) in the same crystal", "shift_eV": {"r²SCAN": -0.48, "HSE06": -0.49, "PBEsol": -0.46}, "agreement_between_methods": "The three methods agree on the sign. They span 0.03 eV, or 6% of their mean size.", "parts_in_r²SCAN_eV": {"initial_state": -0.48, "screening": 0.0}, "alignment_and_images_included_in_r²SCAN_eV": -0.26, "reference_sites_in_r²SCAN": [{"neighbours": "3 W at 2.07 to 2.08 Å", "Bader_charge_e": -1.11}]}, {"line": "P 2p", "atom": "P2", "which": "the defect's own P", "neighbours_in_r²SCAN": "3 W at 2.44 Å and 1 O at 2.81 Å", "Bader_charge_in_r²SCAN_e": -0.57, "against": "the line of P_Se(-1) in the same crystal", "shift_eV": {"r²SCAN": 0.04, "HSE06": 0.05, "PBEsol": 0.04}, "agreement_between_methods": "The three methods agree that it's within 0.1 eV of zero. They span 0.01 eV.", "parts_in_r²SCAN_eV": {"initial_state": 0.04, "screening": 0.0}, "alignment_and_images_included_in_r²SCAN_eV": -0.06, "reference_sites_in_r²SCAN": [{"neighbours": "3 W at 2.44 Å", "Bader_charge_e": -0.59}]}, {"line": "W 4f", "atom": "W3", "which": "the W whose bonds the defect changes most, or one of several such, which is on or near a site of its own, 2.1 Å from the nearest part of the defect", "neighbours_in_r²SCAN": "1 O at 2.07 Å, 1 P at 2.44 Å and 4 Se at 2.52 to 2.56 Å", "Bader_charge_in_r²SCAN_e": 1.25, "against": "the line of W in the perfect crystal", "shift_eV": {"r²SCAN": -0.32, "HSE06": -0.32, "PBEsol": -0.31}, "agreement_between_methods": "The three methods agree on the sign. They span 0.01 eV, or 3% of their mean size.", "parts_in_r²SCAN_eV": {"initial_state": -0.35, "screening": 0.03}, "alignment_and_images_included_in_r²SCAN_eV": -0.31, "reference_sites_in_r²SCAN": [{"neighbours": "6 Se at 2.52 to 2.53 Å", "Bader_charge_e": 1.1}]}], "structure_in_r²SCAN": {"shape": "One O lies 0.60 Å from a 3-fold site of Se, with 3 W at 2.07 to 2.08 Å. One P lies on a 3-fold site of Se, with 3 W at 2.44 Å and 1 O at 2.81 Å. Those two atoms are 2.81 Å apart.", "largest_force_eV_per_Å": 0.02, "triplet_above_the_closed_shell_at_this_structure_and_k_point_eV": 1.3, "nearest_and_most_shifted_atoms": {"columns": "atom, x, y and z (Å from the defect's middle), Bader charge (e), and initial-state shift (eV; O 1s, P 2p, Se 3d and W 4f) from its own site in the perfect crystal, or for one of the defect's own atoms from its reference", "rows": ["O1 0.000 0.000 1.406 -1.10 -0.48", "P2 0.001 0.000 -1.406 -0.57 +0.04", "W3 -1.514 -0.875 0.288 +1.25 -0.35", "W4 1.514 -0.876 0.289 +1.24 -0.35", "W5 -0.002 1.750 0.290 +1.24 -0.35", "Se6 3.244 -0.013 -1.329 -0.56 -0.34", "Se7 1.610 2.817 -1.328 -0.56 -0.34", "Se8 -1.634 -2.803 -1.331 -0.56 -0.34", "Se9 -3.246 -0.014 -1.331 -0.56 -0.34", "Se10 -1.613 2.821 -1.329 -0.56 -0.34", "Se11 1.638 -2.807 -1.329 -0.56 -0.34", "Se12 -3.202 0.000 1.995 -0.58 -0.44", "Se13 -1.599 -2.775 1.995 -0.58 -0.44", "Se14 1.599 2.773 1.998 -0.57 -0.43", "Se15 3.203 -0.002 1.997 -0.57 -0.43", "Se16 -1.605 2.778 1.996 -0.58 -0.44", "Se17 1.604 -2.780 1.995 -0.57 -0.44"]}, "references": {"O_Se(0)": "One O lies 0.66 Å from a 3-fold site of Se, with 3 W at 2.07 to 2.08 Å.", "P_Se(-1)": "One P lies on a 3-fold site of Se, with 3 W at 2.44 Å."}, "primitive_cell_Å": ["3.2820 0.0000 0.0000", "-1.6410 2.8423 0.0000", "0.0000 0.0000 12.9600"], "supercell_matrix": [[0, -4, 0], [1, 0, 1], [-5, -3, 0]], "nearest_image_Å": 13.1}, "run_times": ["r²SCAN relaxation in VASP, with core levels and a triplet's single point, 3 runs (120 atoms): 593 to 1,758 s each on 16 vCPUs (AMD EPYC).", "r²SCAN relaxation of the perfect cell in VASP, with core levels (120 atoms): 370 s on 16 vCPUs (AMD EPYC).", "r²SCAN single point in VASP, and its Bader charges in critic2, 4 runs (120 atoms): 210 to 467 s each on 16 vCPUs (AMD EPYC).", "r²SCAN single points without a core hole and with each, in VASP, from a semilocal warm-up, 5 runs (120 atoms): 306 to 959 s each on 16 vCPUs (AMD EPYC, Intel Xeon).", "HSE06 single point without a core hole, in VASP, from a semilocal warm-up, 4 runs (120 atoms): 1,055 to 2,002 s each on 16 vCPUs (AMD EPYC, Intel Xeon).", "HSE06 single point with a core hole, in VASP, from a semilocal warm-up, 7 runs (120 atoms): 1,050 to 2,275 s each on 16 vCPUs (AMD EPYC, Intel Xeon).", "PBEsol single points without a core hole and with each, in VASP, from a semilocal warm-up, 5 runs (120 atoms): 198 to 436 s each on 16 vCPUs (AMD EPYC, Intel Xeon).", "PBEsol single point without a core hole, in VASP, from a semilocal warm-up (120 atoms): 175 s on 16 vCPUs (AMD EPYC)."]}